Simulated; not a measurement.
{"formula": "Ba2GeSe", "space_group": "Cmcm", "property": "electric field gradients and quadrupole couplings", "method": {"name": "r²SCAN+rVV10", "program": "dft", "known_error": "In our tests on 74 crystals, 83 quadrupole couplings of various elements lay typically 10% from the measured ones, and within 25% four times in five, though small ones can be far off."}, "notes": ["The gradients are for atoms at rest. Vzz is the tensor's principal value of largest size. A coupling is the size of eQVzz/h, for the isotope's tabulated quadrupole moment Q (Stone, IAEA, INDC(NDS)-0833, 2021). A site's number counts its element's sites in the structure's order."], "caution": "Some of these results are doubtful; see the notes after them.", "structure": {"cell": {"a": 4.896, "b": 25.696, "c": 4.441}, "sites": [["Ba", "4c", 0, 0.0627, 0.25], ["Ba", "4c", 0, 0.3156, 0.25], ["Ge", "4c", 0, 0.4698, 0.25], ["Se", "4c", 0, 0.1892, 0.25]], "relaxed_in": "r²SCAN+rVV10", "starting_structure": "a calculated one from the Alexandria database"}, "values": {"sites": {"Ba1": {"Vzz_1e21_V_per_m2": -1.66, "asymmetry": 0.92, "Vzz_axis": "along c", "isotope": "137Ba", "quadrupole_coupling_size_MHz": 9.48, "highest_NQR_line_MHz": 5.37}, "Ba2": {"Vzz_1e21_V_per_m2": -5.38, "asymmetry": 0.52, "Vzz_axis": "along a", "isotope": "137Ba", "quadrupole_coupling_size_MHz": 30.7, "highest_NQR_line_MHz": 16.0}, "Ge": {"Vzz_1e21_V_per_m2": -15.4, "asymmetry": 0.59, "isotope": "73Ge", "quadrupole_coupling_size_MHz": 72.9, "highest_NQR_line_MHz": 11.8}, "Se": {"Vzz_1e21_V_per_m2": 2.11, "asymmetry": 0.18}}}, "ground_state": {"method": "r²SCAN+rVV10", "program": "dft", "energy_above_hull_meV_per_atom": 39, "magnetic_order": "none"}, "notes_on_the_results": {"notes": ["At Ge and Se, a coarser mesh of k-points may change the gradient by up to a quarter, or by 0.04 × 10²¹ V/m² where it is small.", "Where the asymmetry is near 1, Vzz's sign and axis say little."]}, "run_times": {"this_property": ["r²SCAN+rVV10 single point with electric field gradients, 2 runs (8 atoms): 17 s (704 k-points) and 32 s (1,568 k-points) on 16 vCPUs (AMD EPYC)."]}}